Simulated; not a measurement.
{"formula": "TlIn2PaSe4", "space_group": "P2/m", "property": "band gap", "method": {"name": "HSE06, without phonons or spin–orbit coupling", "program": "our DFT code", "known_error": "In our tests HSE06 left no gap in two magnets that are measured to have one of about 1 eV or more."}, "notes": ["The calculation keeps the crystal's symmetry, so it could miss a gap that needs orbitals or charges to order, or atoms to pair.", "The remaining notes are on the crystal's structure and ground state.", "Few compounds of Pa have been made, so a missing competing phase is likelier than usual.", "A partly filled 5f shell has several states in r²SCAN, and a calculation can end in one that is up to 0.1 eV per atom above the lowest, with another gap and another ranking of the magnetic orders.", "r²SCAN puts the filled 5f levels of protactinium too high and the empty ones too low, which can close a gap, and then makes its magnetic order unreliable.", "r²SCAN+rVV10 can give a metal moments that are too large, or that the real one lacks, and can choose the wrong order."], "caution": "Some of these results are doubtful; see the notes after them.", "structure": {"cell": {"a": 7.485, "b": 4.075, "c": 7.889, "beta": 106.81}, "sites": [["Tl", "1a", 0, 0, 0], ["In", "1e", 0.5, 0.5, 0], ["In", "1g", 0.5, 0, 0.5], ["Pa", "1f", 0, 0.5, 0.5], ["Se", "2m", 0.2284, 0, 0.7109], ["Se", "2n", 0.2493, 0.5, 0.2927]], "relaxed_in": "r²SCAN+rVV10", "starting_structure": "a calculated one from the Alexandria database"}, "values": {"band_gap_eV": 0.0, "sizes_of_the_largest_moments_within_atomic_spheres_μB": {"Pa": 0.83}}, "ground_state": {"method": "r²SCAN+rVV10", "program": "our DFT code", "energy_above_hull_meV_per_atom": 104, "band_gap_eV": 0.0, "band_gap_with_spin_orbit_eV": 0.0, "magnetic_order": "ferromagnetic", "kind_of_order_is_decided_in_this_method": false}, "repeats": [{"of": "relaxation and ground state", "report": ["VASP relaxed TlIn₂PaSe₄ again in r²SCAN+rVV10, from our DFT code's structure but with its own starting spins, with VASP's own PAW files and energies of the elements. Our DFT code's values are in brackets.", "It has space group P2/m, with a = 7.470 Å (7.485 Å), b = 4.074 Å (4.075 Å), c = 7.911 Å (7.889 Å), β = 106.81° (106.81°), and no atom shifted by more than 0.010 Å within the cell.", "Formation energy: −0.860 eV per atom (−0.853).", "Volume: 28.81 Å³ per atom (28.79).", "Gap in HSE06: 0.00 eV (0.00).", "Gap in r²SCAN+rVV10: 0.00 eV (0.00).", "Net moment: 0.91 μB per formula unit (0.81).", "Largest site moment: 0.72 μB (0.67).", "Magnetism: undecided, since the lowest states are too close to rank with confidence. One has opposed spins and no net moment, and the results here are for another, which is ferromagnetic, with a net moment of 0.91 μB per formula unit (μ₀M = 0.046 T). The moments within atomic spheres, whose radii are about 0.4 of each atom's shortest bond and so grow with it, are Pa 0.72 μB.", "No state is clearly lower than this one, of those found from 13 collinear starts. On the structure relaxed from parallel spins, rougher runs with fewer k-points give the states these energies in meV per Pa, by the share of Pa–Pa pairs that are opposed: none at 4.07 Å, none at 7.49 Å and all at 7.89 Å, −4.1; none at 4.07 Å, half at 7.49 Å and none at 7.89 Å, −0.7; none at 4.07 Å, all at 7.49 Å and none at 7.89 Å, −0.3; parallel, 0; all at 4.07 Å, none at 7.49 Å and none at 7.89 Å, +85. With each relaxed and with the full k-points, the best other state lies 0.2 meV per Pa lower. That is within these runs' error, and here parallel spins are shown. The list leaves out further states, from +0.8 up."], "run_times": {"this_calculation": ["The learned potential PET-OMat, finite-difference Hessian to precondition DFT's relaxation, 4 runs: from 8 s to 10 s (both of those: 8 atoms) on 4 vCPUs, summing to 36 s.", "Our DFT code, HSE06 single point with band energies (8 atoms, 9 k-points, bands at 2 k-points, spin-polarised): 65 s on 16 vCPUs (Intel Xeon)."]}}, {"of": "a hybrid functional", "report": ["VASP repeated HSE06 on the ground state's structure, at the same band edges, and found no gap. Neither spin has a gap at the Fermi level in HSE06.", "Moments in HSE06: Pa 0.64 (0.67 before) μB, with a net moment of 0.67 μB per formula unit. This run's coarser k-mesh can itself move a metal's moments by about 0.05 μB."], "run_times": {"this_calculation": ["Our DFT code, HSE06 single point with band energies (8 atoms, 9 k-points, bands at 2 k-points, spin-polarised): 65 s on 16 vCPUs (Intel Xeon)."]}}], "notes_on_the_results": {"notes": ["Neither spin has a gap at the Fermi level in HSE06.", "HSE06's run for the gap ends with other moments than the ground state's: the net moment per formula unit goes from 0.81 to 1.25 μB.", "The remaining notes are on the crystal's structure and ground state.", "The ground state's moments on protactinium are the spins alone, without the orbital moments that spin–orbit coupling brings. The real moments on protactinium, and their order, may be quite different, or they may vanish.", "The magnetic order is undecided, since the lowest states are too close to rank with confidence."]}, "run_times": {"this_property": ["Our DFT code, HSE06 single point with band energies, 2 runs (8 atoms, 72 k-points, bands at 8 k-points, spin-polarised): 11 to 14 min each on 16 vCPUs (Intel Xeon).", "Our DFT code, PBEsol+U single point, 3 runs (8 atoms, 12 k-points, spin-polarised): 12 s to 2.0 min each on 4 vCPUs (Intel Xeon), summing to 2.5 min.", "Our DFT code, PBEsol+U search for the lowest filling of the orbitals (8 atoms, 12 k-points, spin-polarised, light settings): 2.0 min on 4 vCPUs (Intel Xeon).", "Together these used 7.1 vCPU-hours."]}}